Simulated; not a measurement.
{"formula": "K3Pm3NpS8", "space_group": "R-3m", "property": "magnetic ground state among collinear orders", "method": {"name": "r²SCAN+rVV10", "program": "our DFT code", "known_error": "On compounds of Ce, Yb and the actinides in our tests, it told rightly whether a magnet has a net moment or is an antiferromagnet in 29 of 41, and gave moments to 30 of 43 that have no magnetic order."}, "notes": ["The moments are spins alone, and a site's is that within a sphere whose radius is about 0.4 of its atom's shortest bond.", "The values with spin–orbit coupling rest on a further run, with no atom moved and the spins started along c. All the others leave it out. That run, and the one without it on the same k-points, are VASP's in r²SCAN, since our DFT code can't add it with our PAW files that hold 4f electrons in the core. VASP's hold them there too. A small change in an actinide's spin doesn't show that the coupling matters little.", "Pm is calculated as trivalent, with its 4f electrons held in the core, so their moment and levels are left out. Its PAW file is pslibrary's, regenerated with an added f projector that was set by agreement with VASP.", "A partly filled 5f shell has several states in r²SCAN, and a calculation can end in one that is up to 0.1 eV per atom above the lowest, with another gap and another ranking of the magnetic orders.", "The moments on neptunium are the spins alone, without the orbital moment, which opposes the spin and is usually as large or larger. The real moments on neptunium, and their order, may be quite different, or they may vanish.", "r²SCAN puts the filled 5f levels of neptunium too high and the empty ones too low, so the real gap may be much wider than r²SCAN's.", "The ground state's values with spin–orbit coupling are our DFT code's without it, plus the changes that VASP finds in r²SCAN, since our DFT code can't add it with our PAW files that hold 4f electrons in the core."], "caution": "Some of these results are doubtful; see the notes after them.", "values": {"magnetic_order_without_4f_moments": "antiferromagnetic", "kind_of_order_is_decided_in_this_method": true, "net_moment_without_4f_moments_μB_per_formula_unit": 0.0, "site_moments_without_4f_moments_μB": {"Np": [2.93, -2.93]}, "with_spin_orbit": {"sizes_of_spin_moments_without_4f_moments_μB": {"Np": 2.81}}, "without_it_on_the_same_k_points": {"sizes_of_spin_moments_without_4f_moments_μB": {"Np": 2.92}}, "list_of_orders": [{"order": "the ground state's order (spins opposed in 2/3 of the Np–Np pairs at 8.19 Å and 2/3 at 8.76 Å)", "energy_meV_per_magnetic_atom": -0.9}, {"order": "spins opposed in 2/3 of the Np–Np pairs at 8.19 Å and 1/3 at 8.76 Å", "energy_meV_per_magnetic_atom": -0.8}, {"order": "parallel spins", "energy_meV_per_magnetic_atom": 0}, {"order": "spins opposed in none of the Np–Np pairs at 8.19 Å and all at 8.76 Å", "energy_meV_per_magnetic_atom": 0.2}]}, "structure": {"cell": {"a": 8.195, "c": 22.11}, "sites": [["K", "9d", 0.5, 0, 0.5], ["Pm", "9e", 0.5, 0, 0], ["Np", "3a", 0, 0, 0], ["S", "6c", 0, 0, 0.2639], ["S", "18h", 0.1603, 0.8397, 0.0672]], "relaxed_in": "r²SCAN+rVV10", "starting_structure": "a calculated one from the Alexandria database"}, "ground_state": {"method": "r²SCAN+rVV10", "program": "our DFT code", "energy_above_hull_meV_per_atom": 31}, "notes_on_the_results": {"notes": ["By their coarse meshes of k-points, the list's energies can be several meV off.", "Spins are opposed in 2/3 of the Np–Np pairs at 8.19 Å and in 2/3 at 8.76 Å. The spins form alternating (012) layers, 6.0 Å apart. With its spins parallel, the net moment is 3.00 μB per formula unit, which counts the spin outside the spheres too. The spins lie 8.2 Å or more apart and hardly couple, so they would be paramagnetic at all but the lowest temperatures.", "This is the lowest state found from five collinear starts. The list's distances and energies, per Np, are from rougher runs with fewer k-points, on the structure relaxed from parallel spins. With the full k-points, and relaxed only where that promised a gain, this state lies 0.8 meV per Np below parallel spins. Relaxing this order promised next to no gain, so its structure is the one to which the parallel start relaxed. The list leaves out the state without moments, which lies at +1979.", "The ground state's band edges weren't searched for again with spin–orbit coupling, so its gap with that may be too wide."]}}